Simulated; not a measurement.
{"formula": "Ba8Pd4Pt", "space_group": "R-3m", "property": "orbital make-up of the electronic states", "method": {"name": "r²SCAN, with Löwdin's projections of the states", "program": "our DFT code", "known_error": "In our tests on 61 crystals, our DFT code and VASP agreed within 0.05 eV on a centre and 1 point on a share nine times in ten, but another choice of orbitals often changes a share by 10 to 60% of itself, and typically moves a centre by 0.1 eV, or by 0.3 for an early metal's d and 0.7 for a metal's p."}, "notes": ["Our DFT code projects the states on free atoms' orbitals, made orthogonal by Löwdin's method, and our own script averages over energy, so counts and shares are approximate.", "The values leave out spin–orbit coupling."], "caution": "Some of these results are doubtful; see the notes after them.", "structure": {"cell": {"a": 9.169, "c": 22.208}, "sites": [["Ba", "6c", 0, 0, 0.2562], ["Ba", "18h", 0.1615, 0.8385, 0.5862], ["Pd", "3a", 0, 0, 0], ["Pd", "9e", 0.5, 0, 0], ["Pt", "3b", 0, 0, 0.5]], "relaxed_in": "r²SCAN", "starting_structure": "a calculated one from the Alexandria database"}, "values": {"filled_shells": null, "shares_at_the_fermi_level_percent": null}, "ground_state": {"method": "r²SCAN", "program": "our DFT code", "energy_above_hull_meV_per_atom": 30, "magnetic_order": "ferromagnetic", "kind_of_order_is_decided_in_this_method": false}, "notes_on_the_results": {"notes": ["A run for this analysis departs from the ground state's: a moment differs by 0.53 μB. So one of the two isn't converged, or they are in different states. For that reason its figures, which follow, don't count as the crystal's values. Filled states per atom, of the shells that this analysis covers, with their centre, and in brackets their mean energies around the 10% and the 90% mark: Ba 5p, 6.0 electrons at −14.08 eV (−14.44 to −13.85); Pd 4d, 9.7 electrons at −2.75 eV (−3.06 to −2.32); Pt 5d, 9.6 electrons at −2.58 eV (−2.89 to −2.33). Energies are from the Fermi level, and states are counted down to −12 eV, or −17 for Ba 5p. A shell may have gaps between its marks, and a little weight in a distant band can pull either one far out.", "A run for this analysis departs from the ground state's: a moment differs by 0.53 μB. So one of the two isn't converged, or they are in different states. For that reason its figures, which follow, don't count as the crystal's values. States at the Fermi level, per eV and per atom of each element: Ba 5d 0.486, Pd 4d 0.029 and Pt 5d 0.036. So the states there are 67% Ba 5d, 2% Pd 4d, 1% Pt 5d and 30% in other orbitals. The d shell of Ba is wide enough to take in part of its neighbours' states, so its share can be too high. All the states, of both spins, per eV and atom: 0.445 at the Fermi level. Below it they average 0.554 over 0.3 eV and 0.410 over 1.5 eV, and above it 0.467 and 0.932. Within 1.5 eV of the Fermi level, and averaged over about 0.1 eV, that density is highest (1.71) at the upper end of that range. It is lowest (0.086) at −1.10 eV.", "The remaining notes are on the crystal's structure and ground state.", "The magnetic order is undecided, since no order with opposed spins was tried. DFT often gives a metal weak moments that the real one lacks, so this one's may not be real."]}, "run_times": {"this_property": ["Our DFT code, r²SCAN single point with density of states, 4 runs (13 atoms, 9×9×9 k-mesh for the density of states, spin-polarised): from 91 s (5×5×5 k-mesh) to 3.3 min (7×7×7 k-mesh) on 16 vCPUs (AMD EPYC), summing to 9.0 min.", "Of these, the runs added for the analysis of the shells (methods run: r²SCAN) used 77 vCPU-minutes.", "Of these, the runs added for the analysis of the Fermi level (methods run: r²SCAN) used 68 vCPU-minutes.", "A calculation may also rest on runs that weren't added for it."]}}